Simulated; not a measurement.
{"formula": "MgFeF5", "space_group": "C2/c", "property": "magnetic ground state among collinear orders", "method": {"name": "r²SCAN+U (U = 2.5 eV on Fe)", "program": "dft", "known_error": "On oxides and halides with a U in our tests, it told rightly whether a magnet has a net moment or is an antiferromagnet in 158 of 184, missed measured ordered moments by 0.3 μB on average, and gave an order to 10 of 11 that really have none. Its competing phases and elements may have used any of our builds. Put on one zero, their energies agreed within 0.13 meV per atom in nine of ten, but about one magnetic run in fifty ended in another state."}, "notes": ["The moments are spins alone, and a site's is that within a sphere whose radius is about 0.4 of its atom's shortest bond.", "A label such as F2 counts that element's sites, in the structure's order.", "In our tests on five chlorides and bromides, the gap in r²SCAN with a U was up to 1.5 eV too narrow. We have tested no fluoride, whose gap may be several eV too narrow."], "caution": "Some of these results are doubtful; see the notes after them.", "values": {"magnetic_order": "antiferromagnetic", "kind_of_order_is_decided_in_this_method": true, "net_moment_μB_per_formula_unit": 0.0, "site_moments_μB": {"Fe": [4.07, -4.07], "F2": [0.09, -0.09], "F3": [0.1, -0.1]}, "list_of_orders": [{"order": "the ground state's order (spins opposed in all of the Fe–Fe pairs at 3.71 Å, half at 5.20 Å and half at 5.22 Å)", "energy_meV_per_magnetic_atom": -23}, {"order": "spins opposed in all of the Fe–Fe pairs at 3.71 Å, none at 5.20 Å and all at 5.22 Å", "energy_meV_per_magnetic_atom": -23}, {"order": "spins opposed in all of the Fe–Fe pairs at 3.71 Å, all at 5.20 Å and none at 5.22 Å", "energy_meV_per_magnetic_atom": -23}, {"order": "spins opposed in half of the Fe–Fe pairs at 3.71 Å, half at 5.20 Å and all at 5.22 Å", "energy_meV_per_magnetic_atom": -12.1}, {"order": "parallel spins", "energy_meV_per_magnetic_atom": 0}]}, "structure": {"cell": {"a": 8.471, "b": 6.111, "c": 7.418, "beta": 116.46}, "sites": [["Mg", "4e", 0, 0.4712, 0.25], ["Fe", "4a", 0, 0, 0], ["F", "4e", 0, 0.1227, 0.25], ["F", "8f", 0.0229, 0.304, 0.952], ["F", "8f", 0.2476, 0.0396, 0.6364]], "relaxed_in": "r²SCAN+U (U = 2.5 eV on Fe)", "starting_structure": "a calculated one from the Materials Project"}, "ground_state": {"method": "r²SCAN+U", "program": "dft", "energy_above_hull_meV_per_atom": 61}, "notes_on_the_results": {"notes": ["By their coarse meshes of k-points, the list's energies can be several meV off.", "Spins are opposed in all of the Fe–Fe pairs at 3.71 Å and in half at 5.20 Å. The spins form alternating (1 1 −2) layers, 3.2 Å apart.", "This is the lowest state found from nine collinear starts. The list's distances and energies, per Fe, are from rougher runs with fewer k-points, on the structure relaxed from parallel spins. With the full k-points, and relaxed only where that promised a gain, this state lies 23 meV per Fe below parallel spins. Relaxing this order promised next to no gain, so its structure is the one to which the parallel start relaxed. The list leaves out further states, from −11.4 up."]}}